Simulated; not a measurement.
{"formula": "Tl2NpO4", "space_group": "I4/mmm", "property": "magnetic ground state among collinear orders", "method": {"name": "r²SCAN", "program": "dft", "known_error": "On compounds of Ce, Yb and the actinides in our tests, it told rightly whether a magnet has a net moment or is an antiferromagnet in 29 of 41, and gave moments to 30 of 43 that have no magnetic order."}, "notes": ["The moments are spins alone, and a site's is that within a sphere whose radius is about 0.4 of its atom's shortest bond.", "A label such as O2 counts that element's sites, in the structure's order.", "The values with spin–orbit coupling rest on a further run, with no atom moved and the spins started along c. All the others leave it out. A small change in an actinide's spin doesn't show that the coupling matters little.", "A partly filled 5f shell has several states in r²SCAN, and a calculation can end in one that is up to 0.1 eV per atom above the lowest, with another gap and another ranking of the magnetic orders.", "The moments on neptunium are the spins alone, without the orbital moment, which opposes the spin and is usually as large or larger. The real moments on neptunium, and their order, may be quite different, or they may vanish.", "r²SCAN puts the filled 5f levels of neptunium too high and the empty ones too low, so the real gap may be much wider than r²SCAN's, as it was by 1.5 to 2 eV in our tests of three dioxides.", "With spin–orbit coupling a gap in r²SCAN is usually too narrow, so it needn't be nearer the real one than the gap without."], "caution": "Some of these results are doubtful; see the notes after them.", "structure": {"cell": {"a": 4.329, "c": 13.913}, "sites": [["Tl", "4e", 0, 0, 0.3492], ["Np", "2a", 0, 0, 0], ["O", "4c", 0, 0.5, 0], ["O", "4e", 0, 0, 0.1358]], "relaxed_in": "r²SCAN", "starting_structure": "a calculated one from the Alexandria database"}, "values": {"magnetic_order": "antiferromagnetic", "kind_of_order_is_decided_in_this_method": true, "net_moment_μB_per_formula_unit": 0.0, "site_moments_μB": {"Np": [0.91, -0.91], "O2": [0.04, -0.04]}, "with_spin_orbit": {"sizes_of_spin_moments_μB": {"Np": 0.86}}, "without_it_on_the_same_k_points": {"sizes_of_spin_moments_μB": {"Np": 0.91}}, "list_of_orders": [{"order": "the ground state's order (spins opposed in all of the Np–Np pairs at 4.33 Å and half at 7.60 Å)", "energy_meV_per_magnetic_atom": -10.6}, {"order": "spins opposed in half of the Np–Np pairs at 4.33 Å and half at 7.60 Å", "energy_meV_per_magnetic_atom": -5.4}, {"order": "parallel spins", "energy_meV_per_magnetic_atom": 0}, {"order": "spins opposed in none of the Np–Np pairs at 4.33 Å and all at 7.60 Å", "energy_meV_per_magnetic_atom": 0.2}]}, "ground_state": {"method": "r²SCAN", "program": "dft", "energy_above_hull_meV_per_atom": 0}, "notes_on_the_results": {"notes": ["By their coarse meshes of k-points, the list's energies can be several meV off.", "Spins are opposed in all of the Np–Np pairs at 4.33 Å and in none at 6.12 Å. The spins form alternating (110) layers, 3.1 Å apart. The pairs that O bridges at over 140° are Np–O–Np at 4.33 Å (180°), all opposed.", "This is the lowest state found from five collinear starts. The list's distances and energies, per Np, are from rougher runs with fewer k-points, on the structure relaxed from parallel spins. With the two compared states relaxed and with the full k-points, this state lies 10.6 meV per Np below parallel spins. The list leaves out the state without moments, which lies at +620."]}}